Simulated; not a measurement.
{"formula": "CaSe", "space_group": "Fm-3m", "property": "point defect", "of": {"defect": "interstitial Ca"}, "method": {"name": "r²SCAN+rVV10 supercell at one k-point, searched from several starting structures in PBEsol, corrected for its size, and set against HSE06's band edges", "program": "VASP 6.6.1, with our DFT code for the band edges and the permittivity, and pydefect 0.10.1 for the correction"}, "notes": ["Charges from +2 to 0 were calculated, in a supercell of 54 atoms whose images lie 12.5 Å apart. There, at one mean-value k-point, away from Γ, VASP relaxed four defect structures with PBEsol, and then, with r²SCAN+rVV10, the best at each charge that the defect held. A relaxation stops, often at its first step in the second functional, once it is predicted to gain under 4 meV more in the first or 8 meV in the second, and that gain is counted. One that runs out of steps may have up to 50 meV left. The size correction (after Kumagai and Oba) uses a static permittivity of 10.8.", "The remaining notes are on the crystal's structure and ground state.", "The gap in r²SCAN+rVV10 is typically 20 to 30% too narrow, by our tests."], "caution": "Some of these results are doubtful; see the notes after them.", "values": {"host_band_gap_eV": 2.97, "stable_charges": [2, 1, 0], "further_charges_may_be_stable": true, "transition_levels": [{"charges": "+2/+1", "above_valence_band_eV": 2.79, "below_conduction_band_eV": 0.18, "kind": "shallow donor"}, {"charges": "+1/0", "above_valence_band_eV": 2.92, "below_conduction_band_eV": 0.05, "kind": "shallow donor"}], "formation_energy_with_fermi_level_at_valence_band_top_eV": {"+2": -0.8, "+1": 1.99, "0": 4.91}, "formation_energy_with_fermi_level_in_mid_gap_eV": 2.17, "growth_for_these_energies": {"favours_the_defect": "most", "chemical_potentials_from_elements_at_0_K_eV": {"Ca": 0.0}, "in_equilibrium_with": ["elemental Ca"]}, "opposite_growth": {"chemical_potentials_from_elements_at_0_K_eV": {"Ca": -4.67}, "in_equilibrium_with": ["elemental Se"], "adds_to_formation_energy_eV": 4.67}}, "structure": {"cell": {"a": 5.908}, "sites": [["Ca", "4a", 0, 0, 0], ["Se", "4b", 0.5, 0.5, 0.5]], "relaxed_in": "r²SCAN+rVV10", "starting_structure": "a measured one from the Crystallography Open Database"}, "ground_state": {"method": "r²SCAN+rVV10", "program": "our DFT code", "energy_above_hull_meV_per_atom": 0, "magnetic_order": "none"}, "notes_on_the_results": {"notes": ["Aligned by the mean electrostatic potential, HSE06's valence-band top lies 0.29 eV below r²SCAN+rVV10's, and its conduction-band bottom 0.22 eV above r²SCAN+rVV10's, whose gap is 2.45 eV with the supercell's settings. Unless it is said below, a deep level stays put while those edges move, so its depth changes by that edge's shift.", "The level (+2/+1) is shallow: no deeper state of its electron was found by a search that began in PBEsol, and a hydrogen-like model with a calculated band mass of 0.39 free-electron masses binds it by roughly 0.18 eV. The level (+1/0) is shallow: no deeper state of its electron was found by a search that began in PBEsol, and a hydrogen-like model with a calculated band mass of 0.39 free-electron masses binds it by roughly 0.046 eV.", "At a charge of +2, it has 4 Se at 2.64 Å and 4 Ca at 2.97 Å.", "No run was made at a negative charge, since the search stops where PBEsol shows no level of the defect's own for more electrons, so such a state isn't ruled out.", "With the Fermi level less than 0.40 eV above the valence-band top its energy is below zero, so it would form until it had pushed the Fermi level back.", "Only the nearest neighbours are listed, so longer bonds may be left out. HSE06 often makes so wide a gap too narrow, by a few tenths of an eV or, in the widest, by over 2 eV, so levels may lie further from one edge or both than is given, and one just inside the true gap may be missed. The edges' error also passes into the formation energies of charged states, and of those with a shallow or localised carrier."], "on_the_method": {"known_error": "This sort of defect wasn't checked systematically, but donors' levels deeper than 0.1 eV were 0.4 eV from measured ones on average, and anion vacancies' 0.6 eV; formation energies were 0.5 eV off for Schottky and Frenkel pairs, nearly all in halides, and a like calculation of neutral oxygen vacancies was 0.8 eV off."}}, "run_times": {"this_property": ["Our DFT code, r²SCAN single point, 2 runs (2 atoms): 4 s (6×6×6 k-mesh) and 4 s (9×9×9 k-mesh) on 4 vCPUs (AMD EPYC).", "Our DFT code, r²SCAN single point with band energies, 2 runs (2 atoms, 6×6×6 k-mesh): 4 s (bands at 46 k-points) and 4 s (bands at 6 k-points) on 4 vCPUs (AMD EPYC).", "Our DFT code, HSE06 single point (2 atoms, 6×6×6 k-mesh): 4 s on 16 vCPUs (AMD EPYC).", "Our DFT code, r²SCAN single point with band energies (2 atoms, 7×7×7 k-mesh, bands at 4 k-points): 4 s on 4 vCPUs (AMD EPYC).", "Our DFT code, r²SCAN DFPT Γ-point phonons, permittivity and Born charges with their ground state (2 atoms, 6×6×6 k-mesh, further k-points of its own for the field's response): 11 s on 4 vCPUs (AMD EPYC).", "pydefect, finite-size charge corrections, 4 runs: 2 to 3 s each on 4 vCPUs (AMD EPYC), summing to 10 s.", "Its runs, timed or not, include those on the perfect crystal, and any on an element, but not those behind its hull of competing phases."]}}